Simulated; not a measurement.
{"formula": "Ba3SnBr2", "space_group": "Immm", "property": "optical response and colour of a metal", "method": {"name": "r²SCAN+rVV10", "program": "dft", "known_error": "In our tests on 21 metals, its reflectance near 633 nm missed the measured one by 4 percentage points in the median, but by 19 to 28 in copper, TiN and AuAl₂, and in an earlier test by 38 in VN."}, "notes": ["The spectrum is that of independent particles, without local fields or spin–orbit coupling. The free electrons' damping isn't calculated, but taken as 0.1 eV. The transitions between bands are smeared by 0.1 eV, and their lifetimes, which would smooth peaks and dips, are left out.", "A reflectance is a flat surface's at normal incidence, and the colour is that of its mirror reflection in daylight. They and ε are means over polarisations. The film is free-standing and has that mean ε, and the sunlight is AM1.5G. The sphere is far smaller than the wavelength, and a value for a range is a mean over photon energy. The dip is the lowest clear local minimum from 390 to 750 nm, and its place is only rough."], "caution": "Some of these results are doubtful; see the notes after them.", "structure": {"cell": {"a": 4.999, "b": 6.823, "c": 14.264}, "sites": [["Ba", "2a", 0, 0, 0], ["Ba", "4i", 0, 0, 0.3391], ["Sn", "2d", 0.5, 0, 0.5], ["Br", "4j", 0.5, 0, 0.1671]], "relaxed_in": "r²SCAN+rVV10", "starting_structure": "a calculated one from the Alexandria database"}, "values": {"unscreened_plasma_energy_of_free_electrons_eV": null, "polarisation_of_plasmon_and_onset": "none, as they are those of the mean ε", "lowest_plasmon_eV": null, "interband_onset_eV": null, "reflectance_percent": {"450 nm": 27, "550 nm": 27, "633 nm": 25, "650 nm": 25}, "permittivity_at_633_nm": {"ε1": 4.3, "ε2": 5.3}, "dip_in_reflectance": {"wavelength_nm": 610, "reflectance_percent": 24}, "interband_ε2": {"0.5 eV": 8.7, "0.75 eV": 6.3, "1 eV": 6.6, "1.25 eV": 6.6, "1.5 eV": 7.3, "2 eV": 5.2, "3 eV": 4.5, "5 eV": 3.6}, "colour_CIELAB": {"L*": 59, "a*": -5, "b*": 0, "C*": 5}, "sunlight_absorbed_by_an_opaque_piece_percent": 72, "daylight_through_a_10_nm_film_percent": 55, "width_of_hyperbolic_range_eV": 0.0, "absorption_of_a_small_sphere_in_water_um2_per_um3": {"400 to 700 nm": 19, "700 to 1350 nm": 7.3}, "mean_interband_ε2_from_800_to_2500_nm": 6.9}, "ground_state": {"method": "r²SCAN+rVV10", "program": "dft", "energy_above_hull_meV_per_atom": 35, "magnetic_order": "none"}, "notes_on_the_results": {"notes": ["In this method it is a semimetal, whose few free carriers depend on how the Fermi level is smeared. Their plasma energy comes out about 0.7 eV (0.9 along a, 0.7 along b and 0.5 along c), which is too rough to count as a value, and the plasmon gets none either.", "Up to 8 eV, the mean ε₂ of the transitions between bands has local peaks of 7.6 at 1.4 eV, 6.9 at 2.4 eV and 4.8 at 4.6 eV. It is already over 1 at 0.3 eV, the lowest energy that is looked at, so no onset is given.", "At 633 nm, depending on the polarisation, it reflects 21% along a, 27% along b and 26% along c, a contrast of 7 points by the unrounded values.", "Between 0.5 and 5 eV, a small sphere of it in water absorbs with its most prominent peak at 3.64 eV, where its cross-section for each volume is 33 μm² per μm³ and ε is 0.94 + 3.1i for the polarisation that absorbs most. By 5 eV that cross-section has risen further, to 55. The sphere's plasmon needs ε₁ near −3.5 and a small ε₂.", "From 4.92 eV to 5.20 eV, ε₁ is negative for one polarisation and positive for another, and that is the widest of several such stretches. But to count as hyperbolic it has to be larger in size than ε₂ in both, and no such range is 0.05 eV wide. Within that stretch it comes nearest at 5.04 eV, where ε is −0.30 + 4.2i along a, 1.6 + 3.1i along b and 2.2 + 2.9i along c.", "The remaining notes are on the crystal's structure and ground state.", "The ground state's bands, in r²SCAN+rVV10, touch or overlap only slightly, and that functional can close a real gap."]}, "run_times": {"this_property": ["r²SCAN+rVV10 single point with independent-particle optics (6 atoms, 243 k-points, 109 bands, k·p interpolation between the k-points): 46 s on 4 vCPUs (Intel Xeon)."]}}